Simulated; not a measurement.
{"formula": "Ca3N2", "space_group": "Ia-3", "property": "lattice thermal conductivity", "of": {"temperature_K": 600}, "method": {"name": "the phonons' Boltzmann equation with three-phonon, four-phonon and isotope scattering, and wave-like tunnelling between branches, on forces from r²SCAN", "program": "The DFT code, phono3py 4.13 and FourPhonon 1.3, with our own scripts for the force constants and the isotopes' scattering", "known_error": "In our test of r²SCAN near 300 K on 7 crystals with such strongly damped phonons, it was typically a factor of 1.4 from the measured value, and mostly too low. Our tests used an earlier version of our scripts."}, "notes": ["The conductivity is a mean over directions, for the perfect lattice as it is at 0 K, whether or not that survives to this temperature.", "The force constants were fitted to the forces in 36 randomly displaced supercells, with Born charges found by perturbation theory with r²SCAN.", "The strongest bonds set the cubic forces' share, which says little of a loosely held atom.", "The carriers' medians are weighted by the heat that each mode carries, and that of the free path needn't be the product of the other two. These medians follow whichever modes still carry the heat, so more scattering can raise them.", "Branches are counted from the lowest at each wavevector.", "The phonons' mesh has 125 wavevectors, and a listed mode's share of the heat is that of all its equivalent wavevectors together. The modes nearest Γ also stand for the longer waves that the mesh misses, so their shares, and those of the lowest frequencies, depend on the mesh.", "Tunnelling between branches is in the conductivity, and is left out of the shares of the heat and of the medians.", "The grains' walls are taken to scatter every phonon.", "An element's sites are numbered in the order in which the structure lists them.", "Wavevectors q are in the reciprocal axes of the conventional cell.", "The remaining notes are on the crystal's structure and ground state.", "The gap in r²SCAN is typically 20 to 30% too narrow, by our tests."], "caution": "Some of these results are doubtful; see the notes after them.", "structure": {"cell": {"a": 11.402}, "sites": [["Ca", "48e", 0.096, 0.1396, 0.6326], ["N", "8a", 0, 0, 0], ["N", "24d", 0.2893, 0, 0.25]], "relaxed_in": "r²SCAN", "starting_structure": "a calculated one from the Materials Project"}, "values": {"conductivity_W_per_m_K": 3.6, "isotopically_pure_conductivity_W_per_m_K": 3.6, "conductivity_in_100_nm_grains_W_per_m_K": 2.8, "frequency_below_which_heat_is_carried_in_100_nm_grains_cm-1": {"50%": 70, "90%": 188}, "percent_of_heat_by_the_lowest_three_branches_in_100_nm_grains": 65, "lattice_thermal_diffusivity_mm2_per_s": 1.7, "isochoric_heat_capacity_MJ_per_m3_K": 2.15, "heat_carriers": {"median_free_path_nm": 31, "median_speed_km_per_s": 3.6, "median_lifetime_ps": 6.8, "percent_of_heat_capacity_that_carries_half_the_heat": 0.58}, "frequency_below_which_heat_is_carried_cm-1": {"50%": 56, "90%": 148}, "percent_of_heat_by_frequency_cm-1": {"0 to 50": 26, "50 to 75": 36, "75 to 100": 16, "100 to 125": 10, "125 to 150": 3, "150 to 175": 2, "175 to 200": 1, "200 to 225": 2, "over 225": 5}, "percent_of_heat_by_branch": {"1": 28, "2": 21, "3": 24, "4": 3, "5": 1, "6": 1, "7 to 120": 20}, "modes_that_carry_the_most_heat": [{"branch": 1, "at": "q = (1/5, 1/5, 0)", "equivalent_wavevectors": 12, "frequency_cm-1": 30, "speed_km_per_s": 3.7, "lifetime_ps": 32, "percent_of_heat": 15.4}, {"branch": 3, "at": "q = (1/5, 1/5, 0)", "equivalent_wavevectors": 12, "frequency_cm-1": 55, "speed_km_per_s": 6.5, "lifetime_ps": 8.4, "percent_of_heat": 12.5}, {"branch": 2, "at": "q = (1/5, 1/5, 0)", "equivalent_wavevectors": 12, "frequency_cm-1": 31, "speed_km_per_s": 3.8, "lifetime_ps": 14, "percent_of_heat": 7.0}, {"branch": 2, "at": "q = (2/5, 1/5, 1/5)", "equivalent_wavevectors": 24, "frequency_cm-1": 53, "speed_km_per_s": 3.8, "lifetime_ps": 8.9, "percent_of_heat": 6.7}, {"branch": 3, "at": "q = (2/5, 1/5, 1/5)", "equivalent_wavevectors": 24, "frequency_cm-1": 93, "speed_km_per_s": 5.1, "lifetime_ps": 3.3, "percent_of_heat": 4.6}, {"branch": 1, "at": "q = (2/5, 1/5, 1/5)", "equivalent_wavevectors": 24, "frequency_cm-1": 51, "speed_km_per_s": 3.4, "lifetime_ps": 7.3, "percent_of_heat": 4.4}, {"branch": 3, "at": "q = (2/5, 0, 0)", "equivalent_wavevectors": 6, "frequency_cm-1": 78, "speed_km_per_s": 6.5, "lifetime_ps": 5.6, "percent_of_heat": 3.5}, {"branch": 1, "at": "q = (2/5, 2/5, 0)", "equivalent_wavevectors": 12, "frequency_cm-1": 61, "speed_km_per_s": 3.7, "lifetime_ps": 10, "percent_of_heat": 3.5}], "heat_capacity_weighted_anharmonic_linewidth_percent_of_frequency": 5.2, "cubic_forces_at_classical_thermal_displacements_percent_of_harmonic": 22, "four_phonon_percent_of_heat_carrying_phonons_scattering": 5, "tunnelling_percent_of_conductivity": 25}, "ground_state": {"method": "r²SCAN", "program": "dft", "energy_above_hull_meV_per_atom": 0, "magnetic_order": "none"}, "notes_on_the_results": {"notes": ["The isotopes' scattering is by Tamura's formula, with each atom's density of modes from our own sum over 8,333 wavevectors, in place of phono3py's widths. The Boltzmann equation's time includes two further solutions that were made as checks.", "The conductivity may not be converged, since the mesh of phonons has only 125 wavevectors.", "The conductivity would be 4% higher without four-phonon scattering, and 1% higher in the relaxation-time approximation.", "Our own correction for the longest sound waves, which phono3py's mesh samples poorly, gives 14% of the conductivity.", "Tunnelling isn't calculated again for the mean values without four-phonon scattering, with one isotope of each element and in grains, but is held at 0.89 W/(m K).", "By the fitted force constants, the lowest optical mode at Γ is 134 cm⁻¹, with 90% of its kinetic energy on Ca and 10% on N; and the lowest mode of the waves that double the cell, at N, is 75 cm⁻¹, moving the atoms mostly across the wavevector, with 83% of its kinetic energy on Ca and 17% on N (13% on N2).", "At 600 K its phonons are strongly damped. Heat then also shifts their frequencies, which is left out, and can change the value by a third or more.", "A separate calculation of its harmonic spectrum, by frozen waves, found no imaginary mode at its own wavevectors."]}, "run_times": {"this_property": ["Drawing of randomly displaced supercells: 3 s on 4 vCPUs (AMD EPYC).", "r²SCAN single point, 40 runs: from 21 s (120 atoms, 2 k-points) to 2.9 min (200 atoms, 2×2×2 k-mesh) on 16 vCPUs (AMD EPYC), summing to 34 min.", "r²SCAN DFPT permittivity and Born charges with their ground state (40 atoms, 3×3×3 k-mesh, further k-points of its own for the field's response): 88 s on 16 vCPUs (AMD EPYC).", "phono3py and FourPhonon, phonon Boltzmann transport with three-phonon scattering and randomly sampled four-phonon processes, after a fit of force constants to given forces (40 atoms, 125 three-phonon q-points): 4.5 min on 16 vCPUs (AMD EPYC).", "Together these used 11 vCPU-hours."]}}